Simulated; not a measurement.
{"formula": "Bi2Te3", "space_group": "R-3m", "property": "the elastic constants, and the bulk, shear and Young's moduli", "method": {"name": "small strains, starting from the crystal as relaxed in r²SCAN+D3", "program": "our DFT code", "run_in": "r²SCAN+D3", "as_run": ["Our DFT code strained the relaxed crystal, in r²SCAN+D3."], "by_quantity": ["bulk modulus: r²SCAN+D3, Hill's mean"], "in_general": "The cell is strained slightly along each independent direction, its atoms are relaxed, and the elastic constants are read from the stresses, in the ground state's own method and magnetic order. The moduli are Hill's means for a dense polycrystal at 0 K. They say how a perfect crystal gives at first, and nothing of when it yields or breaks. Our DFT code, VASP or ABINIT gives the forces and stresses, and our own scripts fit the constants to them. Outside our DFT code they also relax the atoms, and they correct VASP's stress for its cutoff."}, "notes": ["Our DFT code strained the relaxed crystal, in r²SCAN+D3."], "structure": {"cell": {"a": 4.392, "c": 31.475}, "sites": [["Bi", "6c", 0, 0, 0.3982], ["Te", "3a", 0, 0, 0], ["Te", "6c", 0, 0, 0.2142]], "relaxed_in": "r²SCAN+D3", "starting_structure": "a measured one from the Crystallography Open Database"}, "values": {"bulk_modulus_in_GPa": 29, "shear_modulus_in_GPa": 18, "Young's_modulus_in_GPa": 45}, "notes_on_the_results": {"notes": ["Elastic constants in GPa (atoms relaxed under strains of about 1%, x along a and y in the plane of a and b): C₁₁ = 69.4, C₁₂ = 18.2, C₁₃ = 17.7, C₃₃ = 31.5, C₄₄ = 19.0, C₁₄ = −9.9.", "A polycrystal, by Hill's mean: bulk modulus 28.8 GPa, shear modulus 18.2 GPa, Young's modulus 45.0 GPa, Poisson's ratio 0.24."]}, "run_times": {"this_calculation": ["Our DFT code, r²SCAN+D3 relaxation in a fixed cell for the elastic constants, 4 runs (5 atoms, 392 k-points): from 25 s (3 steps) to 41 s (6 steps) on 16 vCPUs (Intel Xeon), summing to 2.0 min.", "Our DFT code, r²SCAN+D3 relaxation in a fixed cell for the elastic constants (5 atoms, 392 k-points, 3 steps): 21 s on 4 vCPUs (Intel Xeon).", "Our DFT code, r²SCAN+D3 single point for the elastic constants (5 atoms, 392 k-points): 6 s on 4 vCPUs (Intel Xeon).", "Together these used 34 vCPU-minutes."]}}